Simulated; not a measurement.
{"material": "amorphous SiO₂/largely crystalline HfO₂ with an oxide layer of 75% Ta and 25% Cs", "family": "dipole layers between amorphous silica and largely crystalline hafnia", "design": {"dopant": "Ta", "codopant": "Cs", "share": 25}, "added_cations_1e14_per_cm2": {"Cs": 1.81, "Ta": 5.44}, "method": "Learned potentials made this structure. NEP89 quenched the two films, and PET-MAD relaxed them, and then, with every mass set to 25 u, melted the middle of the stack at 5000 K, held it at 3200 K for 4.5 ps, cooled it to 1400 K in 9 ps and then to 100 K, and relaxed it. r²SCAN at 500 eV (PAW, Γ point, dipole correction) then relaxed it for up to 12 steps, towards 0.12 eV/Å. Atoms tagged 0 stayed where the potentials put them, and those tagged 2 moved as one body. The undoped stacks' and crystalline oxides' values were calculated beforehand in the DFT code, with the same PAW files. A threshold shift is the vacuum step of a blank, which is the same stack with a layer of HfO₂, less this stack's.", "check_against_measurements": "This method missed its check: for six elements, differences between mean shifts were 0.32 V off, where 0.25 was allowed and predicting no change gives 0.44. That supports a large change's direction, and not its size. The other quantities are unchecked. No measured shift was compared for Cs.", "limits": "There is no silicon channel, gate metal or fixed charge, and the layer was put at the interface by hand. The potentials have no explicit long-range electrostatics. PET-MAD's energies favour large dipoles more than r²SCAN's do, so it probably exaggerates differences between layers. The slab's free faces can set its gap. The melt's height is fixed by an assumed volume for each oxide, which the added thickness mostly repeats.", "note": "This is one small glass. Its step scatters from glass to glass by 0.6 to 1.2 V, depending on the layer, so only the mean of many is a prediction. A state's shares are as the DFT code divides it among the atoms, and another division would give other shares.", "zero_of_the_shifts": "The blank only adds HfO₂ to HfO₂, which should shift nothing, yet its vacuum step lies 0.26 ± 0.05 V from that of the stack with no layer, for an unknown cause. So the zero of these shifts is unsure by about that much, and those from the blank were mostly more negative than the measured ones.", "threshold_shift_of_all_cells_V": {"mean": -0.837, "standard_error": 0.093, "cells": 128, "mean_from_the_stack_with_no_layer": -0.572}, "r2SCAN": {"vacuum_step_hafnia_less_silica_eV": -2.106, "slab_gap_eV": 2.96, "highest_filled_state_shares": {"O": 0.92, "Si": 0.01, "Hf": 0.05, "Ta": 0.01, "Cs": 0.01}, "lowest_empty_state_shares": {"O": 0.36, "Si": 0.0, "Hf": 0.12, "Ta": 0.51, "Cs": 0.0}, "threshold_shift_V": 1.13, "largest_force_left_eV_per_angstrom": 0.077, "dopants": {"Cs": {"effective_coordination_number": 7.08, "oxygen_bond_angstrom": 3.29, "share_of_its_oxygens_on_Si": 0.44, "share_of_its_oxygens_on_Hf": 0.44}, "Ta": {"effective_coordination_number": 4.74, "oxygen_bond_angstrom": 1.92, "share_of_its_oxygens_on_Si": 0.32, "share_of_its_oxygens_on_Hf": 0.48}}, "Si_O_Si_bridges": 43, "oxygens_on_one_Si": 10, "O_O_bonds": 0}, "structure_from_the_learned_potentials": {"cell_angstrom": [10.5, 10.5, 30.0], "elements": "O O O O O O Si O Si Si Si O O O O O Si Si Si O O O O O O Si Si Si O O O Si O O O O Si O O O O Si O O O O Si Si O O Si Si O O Si O O O O O Si Si Si Si O O O Si O O O Si O O Hf O O Hf O Hf O O O Hf O Hf O O O O Hf O Hf Hf Hf Hf O O O O O O Hf O O O Hf O Hf O O O O Hf O O Hf Hf O O O Hf O O Hf O Hf O O O Hf Hf O O O Hf Hf O O O O Hf O O O O O O O O O O Ta Ta Cs Cs O O O Ta O Ta O O Ta O Ta O", "tags": "101110011011010001010010011000100001011110010000100011110011111001010101211122122221221112212111211211222111121122221212211221122111221221112221111111111111111111111111", "positions_angstrom": [[8.057, 2.706, 9.718], [5.072, 6.774, 6.469], [5.95, 5.908, 9.784], [9.971, 6.114, 12.378], [6.254, 0.7, 14.596], [7.881, 7.636, 6.131], [1.552, 8.604, 6.474], [6.278, 8.16, 11.066], [4.339, 5.582, 9.758], [4.148, 9.952, 6.306], [8.194, 0.636, 11.753], [3.59, 6.931, 10.316], [2.979, 3.093, 6.376], [5.788, 4.381, 12.844], [3.766, 5.393, 8.198], [9.77, 1.144, 8.563], [4.413, 2.364, 6.607], [7.008, 9.844, 14.165], [8.202, 1.289, 8.967], [2.02, 7.283, 12.441], [1.189, 4.68, 7.958], [5.832, 3.13, 6.299], [1.701, 0.013, 12.212], [2.469, 7.542, 7.338], [9.342, 5.638, 5.41], [3.414, 7.6, 11.797], [3.266, 0.22, 11.787], [9.357, 4.074, 5.857], [6.7, 7.83, 8.323], [0.802, 9.751, 7.338], [0.613, 6.705, 10.036], [0.252, 5.694, 8.819], [4.373, 0.968, 5.759], [9.897, 6.681, 7.818], [2.63, 5.498, 5.875], [8.481, 7.15, 10.266], [3.447, 0.871, 8.76], [9.967, 3.261, 11.62], [0.741, 9.839, 9.875], [4.078, 4.261, 10.74], [3.823, 9.203, 11.956], [7.42, 2.819, 6.579], [1.883, 1.278, 8.577], [7.164, 6.615, 13.02], [0.444, 3.66, 5.769], [4.423, 2.023, 8.196], [1.805, 4.212, 6.501], [0.62, 0.262, 8.577], [3.772, 1.59, 12.537], [3.784, 10.035, 7.899], [9.432, 7.019, 6.278], [6.34, 7.835, 6.746], [7.047, 3.339, 16.328], [9.734, 4.661, 9.486], [6.906, 7.254, 9.841], [5.911, 8.708, 13.85], [8.34, 2.939, 5.171], [7.462, 1.465, 7.512], [7.763, 9.935, 12.748], [3.689, 0.592, 10.29], [7.248, 5.042, 12.721], [9.911, 7.105, 11.122], [6.02, 7.674, 12.602], [3.541, 6.37, 6.924], [8.438, 3.956, 7.255], [7.737, 0.286, 10.181], [2.795, 9.296, 5.601], [8.91, 3.805, 10.517], [5.598, 9.187, 6.181], [10.188, 8.575, 11.787], [0.24, 7.899, 5.735], [0.386, 9.967, 11.431], [7.757, 3.041, 22.811], [3.504, 3.418, 19.1], [2.354, 6.69, 20.718], [8.915, 8.248, 21.114], [7.756, 10.042, 22.811], [3.918, 1.287, 23.308], [9.658, 4.347, 17.356], [1.252, 6.536, 24.403], [7.8, 1.289, 24.768], [10.284, 6.538, 23.009], [10.284, 3.038, 23.011], [7.335, 2.928, 20.642], [2.547, 4.787, 24.779], [1.253, 3.036, 24.404], [6.391, 8.35, 20.79], [3.72, 8.232, 21.138], [8.792, 1.307, 21.166], [7.8, 4.789, 24.766], [6.507, 3.036, 24.398], [1.213, 8.311, 20.855], [9.17, 4.787, 23.295], [2.303, 2.822, 20.681], [4.854, 4.826, 19.679], [7.489, 10.078, 20.797], [0.106, 1.287, 24.824], [0.565, 3.444, 19.836], [8.689, 10.15, 19.21], [5.36, 1.286, 24.829], [6.29, 4.755, 21.128], [5.925, 3.181, 19.177], [1.253, 10.036, 24.404], [0.106, 4.788, 24.825], [2.506, 6.54, 22.822], [8.768, 6.467, 19.148], [1.147, 5.799, 13.538], [8.847, 4.737, 21.0], [4.482, 1.527, 19.073], [10.283, 10.036, 23.012], [3.605, 6.602, 19.117], [6.27, 1.059, 20.365], [5.031, 10.037, 23.016], [6.507, 6.536, 24.397], [2.547, 1.29, 24.78], [5.36, 8.286, 24.829], [4.964, 8.17, 19.386], [9.17, 1.287, 23.296], [3.745, 1.352, 21.209], [2.505, 3.041, 22.82], [7.758, 6.54, 22.811], [7.464, 6.47, 20.691], [7.656, 0.992, 17.14], [2.548, 8.289, 24.777], [3.919, 8.286, 23.306], [7.942, 9.379, 15.404], [10.137, 8.198, 19.482], [5.36, 4.786, 24.829], [7.799, 8.288, 24.765], [1.031, 1.215, 21.209], [2.326, 10.17, 20.569], [10.267, 1.269, 19.582], [0.106, 8.285, 24.826], [5.031, 3.036, 23.016], [4.022, 9.935, 19.207], [6.507, 10.035, 24.398], [9.171, 8.286, 23.295], [0.687, 9.962, 19.244], [2.381, 1.32, 19.187], [6.41, 8.91, 18.002], [5.031, 6.536, 23.014], [3.918, 4.786, 23.307], [2.505, 10.043, 22.821], [6.088, 6.372, 19.155], [7.846, 1.998, 12.515], [0.4, 3.915, 14.069], [1.429, 6.654, 15.149], [0.717, 6.176, 19.506], [4.603, 6.898, 12.682], [3.388, 4.83, 21.178], [10.273, 1.552, 17.573], [9.823, 0.624, 11.76], [9.405, 3.077, 13.459], [7.978, 9.603, 17.318], [4.267, 6.046, 15.671], [0.976, 9.527, 15.38], [8.181, 4.411, 13.887], [8.642, 2.932, 19.1], [7.804, 4.7, 11.272], [9.824, 4.786, 19.186], [9.505, 8.518, 17.522], [8.876, 2.57, 16.875], [4.608, 3.045, 14.623], [9.267, 2.027, 15.099], [5.757, 2.133, 15.708], [4.74, 1.465, 17.095], [4.148, 3.519, 12.579], [2.837, 4.564, 13.199]]}, "structure_after_r2SCAN": {"cell_angstrom": [10.5, 10.5, 30.0], "elements": "O O O O O O Si O Si Si Si O O O O O Si Si Si O O O O O O Si Si Si O O O Si O O O O Si O O O O Si O O O O Si Si O O Si Si O O Si O O O O O Si Si Si Si O O O Si O O O Si O O Hf O O Hf O Hf O O O Hf O Hf O O O O Hf O Hf Hf Hf Hf O O O O O O Hf O O O Hf O Hf O O O O Hf O O Hf Hf O O O Hf O O Hf O Hf O O O Hf Hf O O O Hf Hf O O O O Hf O O O O O O O O O O Ta Ta Cs Cs O O O Ta O Ta O O Ta O Ta O", "tags": "101110011011010001010010011000100001011110010000100011110011111001010101211122122221221112212111211211222111121122221212211221122111221221112221111111111111111111111111", "positions_angstrom": [[8.001, 2.702, 9.691], [5.072, 6.774, 6.469], [5.942, 5.848, 9.724], [9.915, 6.03, 12.357], [6.094, 0.508, 14.519], [7.881, 7.636, 6.131], [1.552, 8.604, 6.474], [6.233, 8.023, 11.081], [4.341, 5.494, 9.748], [4.148, 9.952, 6.306], [8.116, 0.52, 11.754], [3.52, 6.784, 10.331], [2.979, 3.093, 6.376], [5.781, 4.197, 12.931], [3.766, 5.393, 8.198], [9.77, 1.144, 8.563], [4.413, 2.364, 6.607], [6.867, 9.661, 14.107], [8.202, 1.289, 8.967], [1.971, 7.084, 12.524], [1.189, 4.68, 7.958], [5.832, 3.13, 6.299], [1.677, -0.034, 12.208], [2.469, 7.542, 7.338], [9.342, 5.638, 5.41], [3.328, 7.428, 11.814], [3.248, 0.084, 11.766], [9.357, 4.074, 5.857], [6.7, 7.83, 8.323], [0.802, 9.751, 7.338], [0.604, 6.696, 10.045], [0.252, 5.694, 8.819], [4.373, 0.968, 5.759], [9.897, 6.681, 7.818], [2.63, 5.498, 5.875], [8.463, 7.114, 10.263], [3.447, 0.871, 8.76], [9.888, 3.165, 11.572], [0.65, 9.868, 9.901], [4.139, 4.142, 10.703], [3.718, 9.037, 11.917], [7.42, 2.819, 6.579], [1.883, 1.278, 8.577], [7.094, 6.456, 13.085], [0.444, 3.66, 5.769], [4.423, 2.023, 8.196], [1.805, 4.212, 6.501], [0.62, 0.262, 8.577], [3.824, 1.429, 12.505], [3.784, 10.035, 7.899], [9.432, 7.019, 6.278], [6.34, 7.835, 6.746], [6.788, 2.998, 16.35], [9.721, 4.665, 9.496], [6.889, 7.191, 9.82], [5.758, 8.547, 13.786], [8.34, 2.939, 5.171], [7.462, 1.465, 7.512], [7.659, 9.8, 12.714], [3.661, 0.484, 10.273], [7.233, 4.884, 12.758], [9.887, 7.05, 11.125], [5.95, 7.478, 12.585], [3.541, 6.37, 6.924], [8.438, 3.956, 7.255], [7.785, 0.227, 10.154], [2.795, 9.296, 5.601], [8.863, 3.793, 10.493], [5.598, 9.187, 6.181], [10.179, 8.517, 11.803], [0.24, 7.899, 5.735], [0.339, 9.934, 11.467], [7.324, 2.537, 22.76], [3.105, 2.912, 19.06], [1.968, 6.193, 20.664], [8.508, 7.757, 21.046], [7.323, 9.538, 22.76], [3.485, 0.783, 23.257], [9.386, 3.878, 17.325], [0.819, 6.032, 24.352], [7.367, 0.785, 24.717], [9.851, 6.034, 22.958], [9.85, 2.534, 22.96], [6.93, 2.441, 20.578], [2.114, 4.283, 24.728], [0.82, 2.532, 24.352], [5.988, 7.876, 20.708], [3.329, 7.734, 21.08], [8.378, 0.821, 21.12], [7.367, 4.285, 24.715], [6.074, 2.532, 24.346], [0.819, 7.807, 20.808], [8.737, 4.283, 23.244], [1.907, 2.32, 20.634], [4.454, 4.329, 19.618], [7.088, 9.601, 20.739], [-0.327, 0.783, 24.773], [0.166, 2.943, 19.826], [8.272, 9.723, 19.144], [4.927, 0.782, 24.778], [5.878, 4.268, 21.066], [5.527, 2.686, 19.123], [0.82, 9.532, 24.353], [-0.327, 4.284, 24.774], [2.073, 6.036, 22.771], [8.37, 5.956, 19.099], [1.057, 5.507, 13.491], [8.434, 4.247, 20.977], [4.072, 1.03, 18.987], [9.85, 9.532, 22.961], [3.208, 6.12, 19.061], [5.86, 0.559, 20.299], [4.598, 9.533, 22.965], [6.074, 6.032, 24.346], [2.114, 0.786, 24.729], [4.926, 7.782, 24.778], [4.567, 7.689, 19.309], [8.737, 0.783, 23.245], [3.336, 0.841, 21.161], [2.072, 2.537, 22.769], [7.324, 6.037, 22.759], [7.055, 5.985, 20.63], [7.305, 0.598, 17.074], [2.115, 7.785, 24.726], [3.486, 7.782, 23.255], [7.756, 9.104, 15.34], [9.757, 7.669, 19.432], [4.927, 4.282, 24.777], [7.366, 7.784, 24.714], [0.635, 0.702, 21.163], [1.926, 9.667, 20.518], [9.878, 0.762, 19.535], [-0.328, 7.782, 24.774], [4.598, 2.533, 22.965], [3.613, 9.443, 19.13], [6.074, 9.532, 24.347], [8.738, 7.783, 23.244], [0.276, 9.456, 19.214], [1.971, 0.823, 19.14], [6.026, 8.461, 17.895], [4.598, 6.032, 22.963], [3.485, 4.282, 23.256], [2.072, 9.539, 22.77], [5.692, 5.887, 19.096], [7.701, 1.888, 12.451], [0.388, 3.565, 14.01], [1.269, 6.276, 15.142], [0.318, 5.679, 19.498], [4.542, 6.696, 12.644], [2.988, 4.331, 21.126], [9.909, 1.067, 17.549], [9.758, 0.546, 11.945], [9.361, 2.797, 13.398], [7.616, 9.188, 17.269], [4.188, 5.853, 15.601], [0.559, 9.05, 15.232], [8.23, 4.212, 13.847], [8.246, 2.503, 19.048], [7.735, 4.648, 11.269], [9.433, 4.279, 19.16], [9.095, 8.046, 17.498], [8.574, 2.145, 16.803], [4.45, 2.839, 14.641], [9.052, 1.727, 15.034], [5.488, 1.812, 15.721], [4.385, 1.054, 17.017], [4.152, 3.362, 12.527], [2.802, 4.374, 13.108]]}, "run_times": ["melt and quench of 2 cells with the learned potential PET-MAD, 64 runs (168 atoms): 2,110 to 6,771 s each on 4 vCPUs (AMD EPYC, Intel Xeon).", "r²SCAN relaxation, 128 runs (168 atoms): 144 to 1,174 s each on 16 vCPUs (AMD EPYC, Intel Xeon).", "HSE06 single point, 4 runs (168 atoms): 467 to 1,101 s each on 16 vCPUs (AMD EPYC)."]}